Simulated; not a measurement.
{"formula": "HfFe2Al5", "space_group": "I4/mmm", "property": "Bader charges", "method": {"name": "r²SCAN, with Bader's analysis of the density", "program": "our DFT code", "known_error": "In our tests on over 100 crystals, our DFT code's and VASP's mean charges of an element differed by 0.01 e in the median, and by about 0.3 e at most, in perchlorates, where our DFT code's match a calculation with all the electrons."}, "notes": ["Sites are numbered by element in the order of the structure's list, and are given only where an element's atoms differ by 0.05 e or more.", "A Bader charge is not an oxidation state: in a salt it's usually smaller, and in an alloy it also counts how the atoms share the space.", "Our own script averages the atoms' charges, and gives any maximum of the density on a bond between two like atoms of a non-metal or metalloid to those atoms.", "Electrons between the atoms, as in an electride, count as an atom's unless the density has a maximum there.", "The values leave out spin–orbit coupling.", "The remaining notes are on the crystal's structure and ground state.", "r²SCAN puts the magnetic metals Cr, Fe and Co too low in energy beside many of their compounds, so one that has been made can seem unstable, most of all where that element is among its competing phases.", "r²SCAN can give a metal moments that are too large, or that the real one lacks, and can choose the wrong order."], "caution": "The crystal's structure or ground state is in some doubt; see the notes after the results.", "values": {"mean_charges_e": {"Hf": 0.63, "Fe": -1.23, "Al": 0.37}, "charges_of_unlike_sites_e": {"Al1": -0.26, "Al2": 0.52}, "mean_basin_volumes_Å3": {"Hf": 16.9, "Fe": 17.6, "Al": 13.1}}, "structure": {"cell": {"a": 3.922, "c": 15.332}, "sites": [["Hf", "2a", 0, 0, 0], ["Fe", "4e", 0, 0, 0.2456], ["Al", "2b", 0, 0, 0.5], ["Al", "8g", 0, 0.5, 0.1393]], "relaxed_in": "r²SCAN", "starting_structure": "a calculated one from the Alexandria database"}, "ground_state": {"method": "r²SCAN", "program": "our DFT code", "energy_above_hull_meV_per_atom": 70, "magnetic_order": "ferromagnetic", "kind_of_order_is_decided_in_this_method": false}, "notes_on_the_results": {"notes": ["The remaining notes are on the crystal's structure and ground state.", "The magnetic order is undecided, since the lowest states are too close to rank with confidence."]}, "run_times": {"this_property": ["Our DFT code, r²SCAN single point with Bader charges (8 atoms, 1,152 k-points, spin-polarised): 38 s on 16 vCPUs (AMD EPYC)."]}}